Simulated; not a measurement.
{"formula": "CaTe", "space_group": "Fm-3m", "property": "phonon spectrum", "method": {"name": "harmonic phonons by finite displacements in r²SCAN+rVV10", "program": "The DFT code for the forces and phonopy 4.13 for the interpolation, with our own scripts for the force constants and sums", "known_error": "In our tests of r²SCAN on insulators without moments, the highest optical frequency at Γ, without any longitudinal shift, was typically 1.3% from the measured one (91 crystals) and the entropy at 298 K 1.2% (62), with nine in ten within about 6 and 4%, but one soft polar mode was 30% too low."}, "notes": ["The force constants are from frozen waves at 11 distinct wavevectors, on a superlattice that is at least 21 Å across.", "The LO–TO splitting is from Born charges and ε∞ found by perturbation theory with r²SCAN.", "The optical frequencies at Γ are without the shift of the longitudinal modes.", "The sums over the modes are given whether or not the crystal survives to each temperature, and leave out anharmonicity and thermal expansion.", "An instability between the calculated wavevectors could be missed, as could a weak one to a uniform strain.", "The Debye temperature is that of a Debye spectrum with the same mean frequency, and can lie far from the usual one, which rests on the sound waves.", "The dispersion's lines are in the reciprocal axes of the conventional cell, and run from Γ up to the wave that doubles the primitive cell. A point with * is interpolated, which is least sure for the lowest branches, and can make a real mode imaginary. At ζ = 0 the longitudinal modes have their shift for that direction.", "The values leave out spin–orbit coupling.", "The remaining notes are on the crystal's structure and ground state.", "The gap in r²SCAN+rVV10 is typically 20 to 30% too narrow, by our tests.", "With spin–orbit coupling a gap in r²SCAN+rVV10 is usually too narrow, so it needn't be nearer the real one than the gap without."], "caution": "The crystal's structure or ground state is in some doubt; see the notes after the results.", "structure": {"cell": {"a": 6.347}, "sites": [["Ca", "4a", 0, 0, 0], ["Te", "4b", 0.5, 0.5, 0.5]], "relaxed_in": "r²SCAN+rVV10", "starting_structure": "a measured one from the Crystallography Open Database"}, "values": {"has_imaginary_modes": false, "highest_frequency_cm-1": 226, "optical_frequencies_at_gamma_cm-1": [164, 164, 164], "highest_longitudinal_frequency_at_gamma_cm-1": 225, "frequencies_at_zone_boundary_cm-1": {"X": [58, 58, 83, 167, 167, 174], "L": [90, 90, 116, 145, 145, 226]}, "dispersion_cm-1": {"(ζ, 0, 0)": {"ζ = 0": [0, 0, 0, 164, 164, 225], "ζ = 1/4*": [27, 27, 59, 165, 165, 215], "ζ = 1/2": [46, 46, 103, 166, 166, 183], "ζ = 3/4*": [56, 56, 101, 167, 167, 169], "ζ = 1": [58, 58, 83, 167, 167, 174]}, "(ζ, ζ, 0)": {"ζ = 0": [0, 0, 0, 164, 164, 225], "ζ = 1/4": [38, 55, 71, 156, 166, 218], "ζ = 1/2": [66, 91, 110, 144, 170, 199], "ζ = 3/4": [76, 80, 92, 158, 173, 180], "ζ = 1": [58, 58, 83, 167, 167, 174]}, "(ζ, ζ, ζ)": {"ζ = 0": [0, 0, 0, 164, 164, 225], "ζ = 1/8*": [31, 31, 44, 162, 162, 223], "ζ = 1/4*": [60, 60, 82, 157, 157, 223], "ζ = 3/8*": [81, 81, 108, 150, 150, 225], "ζ = 1/2": [90, 90, 116, 145, 145, 226]}}, "density_of_states": {"bin_width_cm-1": 20, "percent_of_modes": [0, 1, 6, 15, 18, 10, 0, 15, 21, 7, 6, 1]}, "mean_frequency_cm-1": 126, "mean_frequency_by_element_cm-1": {"Ca": 160, "Te": 93}, "debye_temperature_of_the_mean_frequency_K": 243, "widest_gap_cm-1": 28, "branch_groups": [{"branches": 3, "range_cm-1": [0, 116], "kinetic_energy_percent": {"Te": 87, "Ca": 13}}, {"branches": 3, "range_cm-1": [144, 226], "kinetic_energy_percent": {"Ca": 87, "Te": 13}}], "zero_point_energy_meV_per_atom": 23.5, "vibrational_free_energy_meV_per_atom": {"50 K": 23, "100 K": 17, "200 K": -7, "298 K": -44, "600 K": -198, "1000 K": -463}, "vibrational_entropy_J_per_K_mol_atoms": {"50 K": 5.5, "100 K": 15.7, "200 K": 30.5, "298 K": 39.9, "600 K": 57.1, "1000 K": 69.7}, "isochoric_heat_capacity_J_per_K_mol_atoms": {"50 K": 10.4, "100 K": 18.8, "200 K": 23.1, "298 K": 24.1, "600 K": 24.7, "1000 K": 24.9}, "isochoric_specific_heat_at_298_K_J_per_g_K": 0.287, "mean_on_site_force_constant_N_per_m": {"Ca": 64, "Te": 74}, "rms_displacement_along_one_axis_at_298_K_Å": {"Ca": 0.109, "Te": 0.1}, "rms_displacement_along_one_axis_at_0_K_Å": {"Ca": 0.055, "Te": 0.04}}, "measured": ["Measured: standard entropy 80.8 J/(mol K) (B1, 298.15 K).", "Measured: standard entropy 40.4 J/(K·mol of atoms) (298 K).", "Measured: standard entropy 80.8 J/(mol K) (298 K)."], "ground_state": {"method": "r²SCAN+rVV10", "program": "dft", "energy_above_hull_meV_per_atom": 0, "magnetic_order": "none"}, "notes_on_the_results": {"notes": ["The zone's boundary is listed only where a wave doubles the cell. The softest mode there has 78% of its kinetic energy on Te and 22% on Ca, and moves the atoms mostly across the wavevector.", "The remaining notes are on the crystal's structure and ground state.", "Learned potentials relaxed some other structures of this formula and put them higher, and DFT didn't calculate them, so one may still be lower."]}, "run_times": {"this_property": ["r²SCAN+rVV10 single point, 6 runs: from 4 s (2 atoms, 8×8×8 k-mesh) to 15 s (4 atoms, 256 k-points) on 4 vCPUs (AMD EPYC), summing to 65 s.", "r²SCAN+rVV10 single point, 11 runs: from 11 s (8 atoms, 128 k-points) to 22 s (16 atoms, 64 k-points) on 16 vCPUs (AMD EPYC), summing to 3.2 min.", "r²SCAN DFPT permittivity and Born charges with their ground state (2 atoms, 5×5×5 k-mesh, further k-points of its own for the field's response): 7 s on 4 vCPUs (AMD EPYC).", "phonopy, phonon spectrum and thermal properties from given force constants (2 atoms): 3 s on 4 vCPUs (AMD EPYC).", "phonopy, phonon density of states from given force constants (2 atoms): 3 s on 4 vCPUs (AMD EPYC).", "phonopy, phonon dispersion from given force constants (2 atoms): 2 s on 4 vCPUs (AMD EPYC).", "Together these used 56 vCPU-minutes."]}}